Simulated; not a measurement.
{"formula": "CsDyZnTe3", "space_group": "Cmcm", "property": "relaxed structure and ground state", "method": {"name": "HSEsol", "program": "our DFT code", "in_general": "The crystal is relaxed with density functional theory in our DFT code, a plane-wave PAW code, using HSEsol, a hybrid of PBEsol with a quarter of exact exchange at short range, with spin. DFT starts from a learned potential's guess (PET-MAD or PET-OMat) where that lies near the starting structure, and from the starting structure too where the guess goes far. A few collinear magnetic orders are tried wherever a moment survives, and the relaxation keeps the starting symmetry unless such an order lowers it. All this is at 0 K, for perfectly ordered crystals, without zero-point energy, spin–orbit coupling, a Hubbard U or long-range dispersion forces. Here r²SCAN relaxes each crystal first and searches its magnetic orders. HSEsol then relaxes it again on a coarser k-mesh, and its energy is corrected to the usual mesh by the change that r²SCAN shows between the two. In HSE06, where we tested it, that leaves an error of about 2 meV per atom in an insulator, and up to 20 in a metal. Where both functionals give a crystal no moments and a gap of over 0.15 eV, and r²SCAN shows that the coarser mesh displaces its structure, that is corrected in the same way.", "caveats": ["Holding 4f in the core can leave false steps in formation energy against La and Lu, which keep it in the valence. We haven't measured them in HSEsol. A frozen 4f shell overstates the lanthanides' contraction. In our r²SCAN tests against measured cells, insulators' volumes were typically 2% too large with Pr or Nd and 1 to 2% too small with Dy to Tm, against 0.5% too large with Y, La or Lu.", "Spin–orbit coupling, which is left out, may narrow this gap. In our tests on 257 tellurides, pooled over methods from PBE and r²SCAN to hybrids and G₀W₀, it took 0.2 eV off the gap in the median, and up to 0.6.", "HSEsol keeps HSE06's screening length, which HSE06's authors chose partly by its agreement with 13 solids' measured band gaps, and this crystal may have been among them.", "Our PAW files hold the 4f electrons of Dy in the core, as those of a trivalent ion, so its 4f moments and levels are left out unless a method treats that shell by name."]}, "notes": ["Dy is calculated as trivalent, with its 4f electrons held in the core, so their moment and levels are left out. Its PAW file is pslibrary's, regenerated by Quantum ESPRESSO 7.5's atomic code with an added f projector that was set by agreement with VASP.", "Holding 4f in the core can leave false steps in formation energy against La and Lu, which keep it in the valence. We haven't measured them in HSEsol. A frozen 4f shell overstates the lanthanides' contraction. In our r²SCAN tests against measured cells, insulators' volumes were typically 2% too large with Pr or Nd and 1 to 2% too small with Dy to Tm, against 0.5% too large with Y, La or Lu."], "values": {"volume_Å3_per_atom": 35.27, "density_g_per_cm3": 5.84, "formation_energy_eV_per_atom": -1.286, "band_gap_eV": 2.0, "least_direct_gap_eV": 2.02, "magnetic_order_without_4f_moments": "none"}, "structure": {"cell": {"a": 4.361, "b": 16.83, "c": 11.532}, "sites": [["Cs", "4c", 0, 0.2535, 0.25], ["Dy", "4a", 0, 0, 0], ["Zn", "4c", 0, 0.5364, 0.25], ["Te", "4c", 0, 0.9396, 0.25], ["Te", "8f", 0, 0.3796, 0.5584]], "relaxed_in": "HSEsol", "starting_structure": "a measured one from the Crystallography Open Database", "before_relaxation": {"space_group": "Cmcm", "cell": {"a": 4.384, "b": 16.709, "c": 11.619}, "sites": [["Cs", "4c", 0, 0.2558, 0.25], ["Dy", "4a", 0, 0, 0], ["Zn", "4c", 0, 0.5395, 0.25], ["Te", "4c", 0, 0.9411, 0.25], ["Te", "8f", 0, 0.3773, 0.5566]]}}, "measured": ["Measured at 153 K: a = 4.384 Å, b = 16.709 Å and c = 11.619 Å (Yao et al., Inorganic Chemistry, 2004; COD 4312033). The relaxed volume is 0.6% smaller. In the measured cell, the relaxed fractional coordinates put every atom within 0.06 Å of its measured place."], "notes_on_the_results": {"notes": ["Relaxed CsDyZnTe₃: space group Cmcm, 12 atoms in the primitive cell, 35.27 Å³ per atom, 5.84 g/cm³", "Neighbours: Cs has 8 Te (2 at 3.82, 4 at 3.83 and 2 at 4.14 Å). Dy has 6 Te (4 at 3.05 and 2 at 3.06 Å) [DyTe₆ octahedron]. Zn has 4 Te (2 at 2.62 and 2 at 2.72 Å) [ZnTe₄ tetrahedron, angles 106 to 115°]. Te1 has 2 Zn at 2.72 Å (106° apart), 2 Dy at 3.06 Å and 2 Cs at 3.82 Å. Te2 has 1 Zn at 2.62 Å, 2 Dy at 3.05 Å and 3 Cs (2 at 3.83 and 1 at 4.14 Å). The shortest Dy–Zn distance is 3.67 Å.", "Formation energy: −1.286 eV per atom, from bcc Cs (space group Im-3m), hcp Dy (space group P6_3/mmc, with weak antiferromagnetic 5d moments in HSEsol), hcp Zn (space group P6_3/mmc) and trigonal Te (space group P3_121).", "Magnetism: no moments. Dy's 4f moment is left out, since its 4f electrons are held in the core.", "r²SCAN had relaxed the crystal to 36.77 Å³ per atom.", "Band gap (HSEsol): 2.00 eV, indirect, from Γ to the zone-boundary point k = (0, 1, 0). The least direct gap is 2.02 eV, at Γ. Spin–orbit coupling, which is left out, may narrow this gap. In our tests on 257 tellurides, pooled over methods from PBE and r²SCAN to hybrids and G₀W₀, it took 0.2 eV off the gap in the median, and up to 0.6. On this structure r²SCAN's gap is 1.73 eV, and direct. Here k is in the reciprocal axes of the conventional cell."]}, "run_times": {"this_calculation": ["Our DFT code, r²SCAN single point, 3 runs (12 atoms): from 15 s (24 k-points, spin-polarised) to 36 s (120 k-points) on 4 vCPUs, summing to 69 s.", "Our DFT code, r²SCAN relaxation (12 atoms, 24 k-points, 6 steps): 16 s on 4 vCPUs (AMD EPYC).", "Our DFT code, r²SCAN relaxation (12 atoms, 120 k-points, 3 steps): 11 s on 16 vCPUs (Intel Xeon).", "Our DFT code, HSEsol relaxation (12 atoms, 20 k-points, 7 steps): 10 min on 16 vCPUs (AMD EPYC).", "Our DFT code, r²SCAN single point with band energies (12 atoms, 24 k-points, bands at 48 k-points): 10 s on 16 vCPUs (Intel Xeon).", "Our DFT code, r²SCAN single point with band energies (12 atoms, 24 k-points, bands at 8 k-points): 18 s on 4 vCPUs (Intel Xeon).", "Our DFT code, HSEsol single point with band energies (12 atoms, 24 k-points, bands at 1 k-point): 2.3 min on 16 vCPUs (Intel Xeon).", "Together these used 3.6 vCPU-hours."]}}